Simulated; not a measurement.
{"formula": "Sr3AlAs3", "space_group": "Cmce", "property": "large polarons", "method": {"name": "r²SCAN+rVV10, by Fröhlich's model and Feynman's solution of it, from the band masses, the Born charges and the vibrations at Γ, with the response to a field in r²SCAN", "program": "dft", "known_error": "In our tests on six simple semiconductors and halides, the electrons' coupling lay within 20% of the value that follows from measurements in five (listed by Devreese, arXiv:cond-mat/0004497) and was half of it in CuCl (whose measured phonon we took from memory), and holes, edges of d or f bands and compounds of Pb, Bi or Po weren't tested."}, "notes": ["Spin–orbit coupling is left out. Where an edge is made of the levels of As, other than s levels, it can change that carrier's mass severalfold, and the other values change with the mass.", "Masses are in electron masses, at the polar phonons' energy from each band edge, and α is the Fröhlich coupling. The model leaves out short-range forces, which can trap a carrier whatever its α.", "The remaining notes are on the crystal's structure and ground state.", "The gap in r²SCAN+rVV10 is typically 20 to 30% too narrow, by our tests."], "caution": "Some of these results are doubtful; see the notes after them.", "structure": {"cell": {"a": 19.129, "b": 6.564, "c": 12.688}, "sites": [["Sr", "8f", 0, 0.174, 0.1512], ["Sr", "16g", 0.1769, 0.1877, 0.8687], ["Al", "8d", 0.4153, 0, 0], ["As", "8f", 0, 0.2096, 0.3976], ["As", "16g", 0.1586, 0.2042, 0.6201]], "relaxed_in": "r²SCAN+rVV10", "starting_structure": "a measured one from the Crystallography Open Database"}, "values": {"electron_frohlich_coupling": 1.17, "electron_polaron_binding_meV": 28, "electron_polaron_mass_m_e": 0.69, "hole_frohlich_coupling": 1.48, "hole_polaron_binding_meV": 36, "hole_polaron_mass_m_e": 1.1, "mean_longitudinal_polar_phonon_meV": 24}, "ground_state": {"method": "r²SCAN+rVV10", "program": "dft", "energy_above_hull_meV_per_atom": 0, "magnetic_order": "none"}, "notes_on_the_results": {"notes": ["ε∞ is 7.72 and ε₀ is 15.6, and 1/ε∞ − 1/ε₀, as a mean over directions, is 0.0652. The longitudinal polar modes that screen most lie between 16 and 42 meV.", "Electrons, at Γ: the conductivity mass is 0.55, and α uses ⟨√m⟩² = 0.55. Summed over the polar modes, α is 1.17, and with a mean phonon of 24 meV the length √(ħ/2mω) is 17.0 Å. The polaron is bound by 28.4 meV, and its mass is 0.69.", "Holes, at Γ: the conductivity mass is 0.77, and α uses ⟨√m⟩² = 0.87. Summed over the polar modes, α is 1.48, and with a mean phonon of 24 meV the length √(ħ/2mω) is 13.5 Å. The polaron is bound by 36.0 meV, and its mass is 1.1. With the band's anisotropy, the coupling adds to the polaron's mass, to first order, as α = 1.98 would in a round band. By direction and band, the masses run from about 0.23 to 2.8 or more, so one mass stands for them only roughly.", "Each band within 0.12 eV of an edge is calculated out to 0.4 Å⁻¹ from it, and interpolated smoothly between the calculated directions. The conductivity mass is from the carriers' mean squared speed in those bands, by Boltzmann's weights. Their kT is set to two fifths of the phonons' energy, so that a parabolic band's current would be carried at that energy.", "For the coupling and the range of masses, a band is taken as a parabola in each direction, which understates α and the polaron's mass where it flattens further out. Where it doesn't reach the phonons' energy, the parabola is fitted where it comes nearest to that, and is rough. In the coupling, a split-off band counts by its Boltzmann factor at 300 K, or is left out if it's over 0.04 eV away and flat in some direction. A polaron's mass is the conductivity mass times the factor that Feynman's whole solution gives for the ellipsoid that best fits its band.", "With so narrow a calculated gap, ε∞ and a light band's mass can be far off, and the polarons' values with them.", "The remaining notes are on the crystal's structure and ground state.", "Learned potentials relaxed some other structures of this formula and put them higher, and DFT didn't calculate them, so one may still be lower."]}, "run_times": {"this_property": ["r²SCAN+rVV10 finite-difference Γ-point phonons with their ground state (28 atoms, 45 k-points): 8.4 min on 16 vCPUs (AMD EPYC).", "r²SCAN DFPT permittivity and Born charges with their ground state (28 atoms, 45 k-points, further k-points of its own for the field's response): 3.3 min on 16 vCPUs (AMD EPYC).", "r²SCAN+rVV10 single point with band energies (28 atoms, 12 k-points, bands at 56 k-points): 32 s on 16 vCPUs (AMD EPYC).", "Together these used 3.3 vCPU-hours."]}}